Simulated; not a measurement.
{"step": "CCHCHCHCHC* → CCHCHCHCC* + H*", "face": "Pt(111)", "about": "Part of a network of reactions for the thermal atomic layer deposition of Pt on itself. The slab was cut from the crystal at rev-vdW-DF2's lattice (a = 3.954 Å), and is 6.8 Å thick, with its lowest 50% of atoms held. In rev-vdW-DF2's tests of this slab with Cl, CO and an adatom, a finer k-mesh than the energies' moved an energy of adsorption by up to 0.02 eV (1.5%), a wider cell (where the site was the same) by 0.03 eV (1.7%), and more held layers by 0.04 eV (2.7%), where the percentages are of those energies' mean size.", "method": "Plane-wave PAW DFT in our DFT code. rev-vdW-DF2 made the structures and vibrations, from starts that learned potentials proposed, and r²SCAN+rVV10, optB88-vdW and RPBE are single points on those structures. optB88-vdW is close kin to rev-vdW-DF2, so their agreement shows little, and RPBE has no dispersion, so it binds large fragments too weakly. A star marks what is adsorbed. Each fragment is alone in its cell on a clean face, where a film that grows is crowded and rough. Energies are electronic, with no zero-point energy unless they say so. The slab is Pt76, with its lowest 38 atoms held, in a cell of 1.29 nm² by 25 Å, with a dipole correction. Its k-mesh is 2×2 shifted for structures and 3×3 shifted for energies, which are extrapolated from a Gaussian smearing of 0.2 eV. Each energy had a search for lower electronic states. rev-vdW-DF2's also tested for a magnet, and the other methods have spin only where it found one. Wavenumbers are with the slab held still, so by the reduced mass the stretch of a bond to one of its atoms is too low, by up to about half where that atom is much the lighter. Reactants and products are each at their lowest found, and apart, from runs that aren't among those timed here. Atoms count as bonded within 1.22 times the sum of their covalent radii plus 0.1 Å, and hollows of different stacking aren't told apart.", "search": "The learned potential PET-MAD began 18 scans and 40 guesses with the bonds half made, and refined the lowest, which it also tried at 24 other places. Another learned potential climbed from 32 copies of the lowest tops. DFT tried 4 of the lowest paths, and a lower one may exist. Moves between sites and conformers are taken to be faster than the step. One calculator jumped between all these structures, which is the likely cause of any warning on its trajectory's energy.", "known_errors": ["Against 15 barriers of small molecules on Ru, Rh, Ir and NiAl, derived from measurements (three are those of functionals that match molecular beams, one of them RPBE), the mean absolute error was 0.41 eV (46% of the mean size) in rev-vdW-DF2, 0.50 (55%) in r²SCAN+rVV10, 0.35 (39%) in optB88-vdW and 0.16 (18%) in RPBE. On average rev-vdW-DF2 put the 7 from the gas 0.56 eV (77%) too low, the 5 splittings on the surface 0.29 eV (31%) too low and the 3 recombinations 0.28 eV (22%) too high. In rev-vdW-DF2, 29 differences between them of over 0.2 eV (0.87 on average) were 58% off, and 86% had the right sign. So rev-vdW-DF2 missed our pass mark (0.2 eV and 25%, with differences under 50% off and 85% right in sign). RPBE met it. Trends between faces are barely tested. No measured case had a halogen, a precursor or a large ligand, or was on Mo or a silicide.", "A random 162 steps were searched again on PET-MAD alone, about three times as hard and from another seed. In rev-vdW-DF2 its top was over 0.1 eV lower (about 14% of a typical barrier) in 24, and that much higher in 11. Only 10 of the lower ones were converged saddles that lead to the products, and those were at most 0.5 eV lower.", "As a test of the program alone, VASP made r²SCAN+rVV10 single points on the same structures for 1099 steps of smaller fragments without spin. Its barriers differed from our DFT code's by a mean 0.004 eV (0.6% of their mean size), and by at most 0.03."], "outcome": "The top is a saddle that was converged on DFT's forces, with a negative curvature along its mode. DFT relaxations from its two sides gave the structures before and after it. Those could stop at 0.05 eV/Å, so either may be a shelf and no true minimum.", "top_above_the_reactants_eV": {"rev-vdW-DF2": 1.27, "r²SCAN+rVV10": 1.24, "optB88-vdW": 1.36, "RPBE": 1.48, "range": "0.24 eV, 18% of their mean size (0.12 eV without RPBE)"}, "reaction_energy_eV": {"rev-vdW-DF2": 0.34, "r²SCAN+rVV10": 0.18, "optB88-vdW": 0.48, "RPBE": 0.56, "range": "0.38 eV, 97% of their mean size (0.30 eV without RPBE)", "signs": "agree"}, "rates": {"about": "By transition-state theory, at kT/h over the highest in free energy of the top and the two sides, with no tunnelling, diffusion or count of equivalent paths. Where two fragments meet, a constant is per site, and is to be multiplied by both coverages. The adsorbate's atoms vibrate harmonically on a rigid slab, with imaginary modes and those under 50 cm⁻¹ raised to that, which understates the entropy of what is loosely bound.", "°C": [200, 300, 400], "forward": {"rev-vdW-DF2_zero_point_change_to_the_top_eV": -0.21, "rev-vdW-DF2_prefactor_over_the_top_at_300_°C_per_s": "5.1e+12", "log10_rate_constant_per_s": {"rev-vdW-DF2": [1.4, 3.4, 4.9], "r²SCAN+rVV10": [1.7, 3.7, 5.1], "optB88-vdW": [0.4, 2.6, 4.2], "RPBE": [-0.9, 1.5, 3.3], "range": [2.6, 2.2, 1.8], "range_without_RPBE": [1.3, 1.1, 0.9]}}, "backward": {"rev-vdW-DF2_zero_point_change_to_the_top_eV": -0.05, "rev-vdW-DF2_prefactor_over_the_top_at_300_°C_per_s": "9.1e+12", "log10_rate_constant_per_s": {"rev-vdW-DF2": [3.6, 5.2, 6.4], "r²SCAN+rVV10": [2.2, 4.1, 5.4], "optB88-vdW": [4.0, 5.6, 6.7], "RPBE": [3.6, 5.3, 6.4], "range": [1.8, 1.5, 1.3], "range_without_RPBE": [1.8, 1.5, 1.3]}}}, "in_rev-vdW-DF2": {"apart": {"CCHCHCHCHC*": "C to 3 Pt (×2)", "CCHCHCHCC*": "C to 3 Pt (×2); C to 1 Pt", "H*": "H to 3 Pt"}, "along_the_path": {"before": {"eV_against_the_top_on_the_structures_mesh": -0.9, "parting_C2–H3_Å": 1.1, "bonded": "C to 3 Pt (×2); C to 1 Pt (×2)"}, "top": {"eV_against_the_top_on_the_structures_mesh": 0.0, "parting_C2–H3_Å": 1.44, "bonded": "C to 3 Pt (×2); C to 1 Pt; H to 1 Pt"}, "after": {"eV_against_the_top_on_the_structures_mesh": -0.77, "parting_C2–H3_Å": 3.03, "bonded": "C to 3 Pt (×2); C to 1 Pt; H to 1 Pt"}}, "at_the_top": {"bonds_to_the_slab_Å": {"C1–Pt(s)": [1.98, 2.0, 2.16], "C2–Pt(s)": [2.08], "H3–Pt(s)": [1.79], "C10–Pt(s)": [2.01, 2.01, 2.04]}, "own_bonds_Å": {"C1–C2": 1.41, "C2–C4": 1.4, "C4–C6": 1.41, "C6–C8": 1.4, "C8–C10": 1.42}, "bader_charge_e": -0.26, "bader_charges_e": {"C1": -0.21, "C2": -0.15, "C4": 0.04, "C6": 0.02, "C8": 0.0, "C10": -0.22}, "work_function_eV": {"clean": 5.95, "with_it": 5.09}, "d_band_centre_of_the_bonded_atoms_when_clean_eV": -2.18, "largest_move_of_a_slab_atom_Å": 0.22, "wavenumbers_cm-1": "991i 85 168 204 308 356 389 403 458 459 480 534 605 697 744 791 840 906 939 1033 1133 1178 1249 1330 1376 1452 1503 3010 3030 3064", "structure_Å": "C1 0.00 0.00 1.17; C2 1.15 0.42 1.88; H3 1.25 1.82 1.56; C4 1.82 0.18 3.08; H5 1.17 -0.06 3.93; C6 3.18 0.36 3.40; H7 3.37 0.36 4.47; C8 4.35 0.54 2.64; H9 5.24 0.76 3.24; C10 4.62 0.43 1.25; Pt(s) -0.69 -1.62 0.21; Pt(s) -1.11 1.23 0.08; Pt(s) 1.76 0.06 -0.08; Pt(s) 1.24 2.86 0.11; Pt(s) 4.20 -1.17 0.10; Pt(s) 3.83 1.87 0.09; Pt(s) 6.35 0.63 0.20"}}, "run_times": ["a search for a fragment's poses with the learned potential PET-MAD (86 atoms): 616 s on 16 vCPUs (AMD EPYC).", "a search for a step's saddles with the learned potential PET-MAD (86 atoms): 665 s on 16 vCPUs (AMD EPYC).", "rev-vdW-DF2 search for a saddle and its ends in our DFT code, with the learned potential PET-MAD choosing the steps, 2 runs (86 atoms): 1,217 to 1,759 s each on 16 vCPUs (AMD EPYC, Intel Xeon).", "rev-vdW-DF2 relaxation of a slab in our DFT code (76 atoms): 85 s on 16 vCPUs (Intel Xeon).", "rev-vdW-DF2 single point on a slab in our DFT code, with a search for lower electronic states, 3 runs (76 to 86 atoms): 26 to 488 s each on 16 vCPUs (AMD EPYC).", "r²SCAN+rVV10 single point on a slab in our DFT code, with a search for lower electronic states, 2 runs (76 to 86 atoms): 201 to 409 s each on 16 vCPUs (AMD EPYC, Intel Xeon).", "optB88-vdW single point on a slab in our DFT code, with a search for lower electronic states, 2 runs (76 to 86 atoms): 106 to 136 s each on 16 vCPUs (AMD EPYC, Intel Xeon).", "RPBE single point on a slab in our DFT code, with a search for lower electronic states, 2 runs (76 to 86 atoms): 54 to 88 s each on 16 vCPUs (AMD EPYC, Intel Xeon).", "searches for saddles and their ends with a learned potential, and not DFT (86 atoms): 19 s on one shared H100.", "rev-vdW-DF2 force constants of an adsorbate by finite differences in our DFT code, 2 runs (86 atoms): 756 to 1,365 s each on 16 vCPUs (AMD EPYC, Intel Xeon)."]}